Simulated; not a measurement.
{"material": "amorphous As₃₂Ge₁₈Se₃₁S₁₉", "nominal_atomic_percent": {"As": 32.0, "Ge": 18.0, "S": 19.0, "Se": 31.0}, "how_its_cells_were_made": "A learned potential (a NEP) cooled 6 melts of about 100 atoms (starting temperature 1200 K) at 0.7 K/ps, under 0.3 GPa, and another, PET-MAD, annealed them. VASP, in r²SCAN+rVV10 without spin, then relaxed each glass's atoms and volume at 0 K. The melts were cooled under a load, which was chosen to bring six trial glasses near their measured densities. So fast a quench leaves more disorder than a real glass has, and the composition may really crystallise or unmix.", "cell": "Number 6 of 6. One cell's values scatter about the glass's.", "atoms_in_the_cell": {"As": 32, "Ge": 18, "S": 19, "Se": 31}, "structure": {"method": "A learned potential's quench, last relaxed in r²SCAN+rVV10 by our DFT code.", "cubic_cell_side_angstrom": 14.02, "positions_angstrom": {"As": [[12.27, 0.42, 5.03], [4.42, 0.95, 10.98], [13.41, 4.01, 13.52], [5.56, 2.06, 12.91], [0.01, 11.17, 1.6], [11.49, 13.92, 1.91], [8.59, 3.67, 1.62], [2.09, 11.04, 2.97], [6.43, 0.54, 9.55], [11.8, 8.59, 13.1], [2.79, 10.34, 10.76], [3.89, 0.48, 6.78], [5.45, 5.4, 6.44], [4.96, 12.96, 8.41], [10.18, 0.85, 6.59], [4.1, 3.2, 9.97], [0.48, 6.16, 12.86], [3.58, 11.52, 0.95], [13.47, 3.15, 7.39], [0.43, 7.34, 1.02], [6.47, 12.0, 6.66], [5.62, 4.22, 11.66], [13.35, 1.32, 10.71], [7.72, 4.02, 9.05], [1.75, 12.51, 9.85], [12.71, 7.05, 11.39], [1.62, 13.21, 3.93], [3.52, 7.24, 11.69], [5.85, 2.6, 8.26], [3.5, 4.93, 12.76], [1.58, 10.7, 13.7], [0.55, 13.37, 11.83]], "Ge": [[5.89, 14.0, 5.37], [12.43, 8.72, 5.5], [10.06, 11.23, 5.94], [0.53, 5.89, 5.18], [5.91, 2.99, 3.74], [9.59, 12.65, 13.08], [1.89, 5.48, 1.83], [9.02, 11.42, 2.0], [9.43, 8.52, 3.91], [9.38, 2.46, 13.6], [10.19, 3.89, 8.32], [9.89, 8.93, 11.59], [9.37, 5.84, 12.91], [3.57, 0.26, 2.85], [11.03, 5.58, 5.27], [6.16, 9.62, 11.34], [4.63, 8.3, 8.41], [12.92, 10.51, 10.21]], "S": [[0.07, 11.63, 8.67], [12.24, 10.78, 6.3], [1.02, 4.84, 7.12], [12.83, 11.94, 11.97], [11.51, 1.69, 3.29], [10.18, 3.67, 5.96], [8.97, 6.95, 11.03], [0.11, 8.64, 10.52], [10.74, 1.61, 8.6], [5.52, 13.34, 3.26], [10.27, 3.94, 12.14], [3.05, 9.85, 8.53], [10.73, 11.18, 0.6], [5.55, 7.84, 12.52], [12.82, 5.22, 3.95], [4.75, 11.36, 11.51], [2.4, 5.57, 4.0], [11.56, 8.96, 3.43], [6.77, 2.37, 1.77]], "Se": [[13.9, 13.6, 1.38], [3.58, 2.47, 3.65], [2.76, 12.48, 6.02], [0.1, 1.92, 5.44], [2.44, 8.6, 0.55], [7.9, 13.1, 0.83], [11.54, 7.08, 7.0], [9.21, 6.2, 3.87], [4.13, 5.62, 0.96], [7.31, 1.88, 5.31], [7.51, 5.89, 7.52], [8.12, 10.21, 12.59], [0.61, 3.13, 11.63], [4.79, 7.73, 6.11], [3.29, 13.87, 0.54], [9.43, 12.58, 4.09], [7.79, 1.28, 12.28], [9.76, 12.74, 7.73], [6.73, 9.23, 9.09], [10.71, 9.88, 9.55], [3.97, 6.31, 9.48], [0.91, 3.41, 1.3], [4.65, 10.9, 5.61], [10.72, 7.0, 0.46], [0.7, 8.28, 5.35], [0.7, 1.49, 8.73], [7.9, 9.36, 2.32], [7.48, 5.32, 0.22], [11.32, 1.02, 13.74], [5.95, 5.3, 4.04], [8.77, 9.28, 6.07]]}}, "density": {"method": "The volume that VASP's r²SCAN+rVV10 gave after the learned potential's quench.", "known_error": "It was about 4% under the measured density in 32 chalcogenide glasses and films.", "g_per_cm3": 4.07}, "thermal_conductivity": {"method": "Calculated by the harmonic theory of Allen and Feldman, in r²SCAN+rVV10 without spin, by our plane-wave PAW DFT code. That relaxed the cell's atoms again at its volume, to 0.003 eV/Å, and found its force constants by perturbation theory, at 300 eV and Γ. They were interpolated to 4×4×4 wavevectors, with the long-ranged forces of the Born charges. A mode's diffusivity sums its couplings to the others by the heat flux, and we gave that sum's delta function a Gaussian's standard deviation of 0.48 meV, which is four spacings of the lower half of the modes. The modes have Bose–Einstein statistics, and the structure is frozen at every temperature. Anharmonicity, the long free paths of sound waves, any electrons' heat and a film's interfaces are left out.", "known_error": "It usually reads low, and it failed its check on changes. For about 35 chalcogenide glasses and films at room temperature, it gave a median of about 0.75 of the measured value, and 0.6 to 1.15 for eight in ten. Most bulk selenides read about 0.7, as did Ge₂Sb₂Te₅, the best-measured film, while one laboratory's films and two Te-rich glasses mostly read high. It followed the changes among bulk Ge–Ga–Se glasses, but among like tellurides it did worse than assuming none. Other temperatures are unchecked, and many such glasses soften or crystallise below 600 K.", "at_300_k_w_per_m_k": 0.157, "along_x_y_and_z_at_300_k_w_per_m_k": [0.137, 0.191, 0.142], "by_temperature_w_per_m_k": {"100 K": 0.138, "150 K": 0.148, "200 K": 0.153, "250 K": 0.155, "300 K": 0.157, "400 K": 0.158, "500 K": 0.159, "600 K": 0.159}}, "dielectric_response": {"method": "Perturbation theory in r²SCAN+rVV10 by our DFT code, on one shifted k-point, with the ions' part from the harmonic modes at Γ. One soft mode can dominate that part in a cell.", "known_error": "These weren't checked against measurements, and defect levels in a quenched cell's gap can inflate them. In 99 chalcogenide cells the electronic constant was a median 6% above that of a method in VASP, and the static one 9%.", "electronic_dielectric_constant": 7.72, "static_dielectric_constant": 10.3, "mean_born_charges_e": {"As": 0.71, "Ge": 2.45, "S": -1.59, "Se": -1.19}}, "run_times": ["r²SCAN+rVV10 relaxation, perturbation theory with a field and Allen–Feldman sums in our DFT code (100 atoms): 797 s on 16 vCPUs (AMD EPYC)."]}